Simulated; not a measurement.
{"formula": "C12H12NO2P", "space_group": "P2_1", "property": "orbital make-up of the electronic states", "method": {"name": "r²SCAN+rVV10, with Löwdin's projections of the states", "program": "our DFT code", "known_error": "In our tests on 61 crystals, our DFT code and VASP agreed within 0.05 eV on a centre and 1 point on a share nine times in ten, but another choice of orbitals often changes a share by 10 to 60% of itself, and typically moves a centre by 0.1 eV, or by 0.3 for an early metal's d and 0.7 for a metal's p."}, "notes": ["Our DFT code projects the states on free atoms' orbitals, made orthogonal by Löwdin's method, and our own script averages over energy, so counts and shares are approximate.", "A shell's centre is the mean energy of the middle 80% of its filled states, over all its element's atoms, and its marks are the means around their 10% and 90% points. Its count includes its share of the bonds, so a formally empty shell has one too.", "What a shell has below the lowest energy that is counted, as in the 2s bands of N, O and F, is left out, so its count can be short.", "Energies are from the valence-band top, and states are counted down to −12 eV. A shell may have gaps between its marks, so its centre is a mean and needn't be a level. Weight in a distant band can pull a mark far out, and the centre too.", "The shares of the highest filled and the lowest empty state are means over any states that are degenerate with them. Those within 0.3 eV can differ, since a flatter band nearby can outweigh that state.", "The rest of the states lies in shells that aren't named, such as most elements' outer s, or in no orbital, as between the atoms.", "The remaining notes are on the crystal's structure and ground state.", "In a crystal of molecules, the gap in r²SCAN+rVV10 was typically 35 to 45% narrower than by G₀W₀ in our tests."], "values": {"filled_shells": {"C 2p": {"electrons_per_atom": 2.9, "centre_eV": -4.07, "lower_mark_eV": -8.9, "upper_mark_eV": -0.7}, "H 1s": {"electrons_per_atom": 0.6, "centre_eV": -5.36, "lower_mark_eV": -9.3, "upper_mark_eV": -2.5}, "P 3p": {"electrons_per_atom": 1.7, "centre_eV": -5.28, "lower_mark_eV": -9.1, "upper_mark_eV": -2.3}, "O 2p": {"electrons_per_atom": 4.8, "centre_eV": -2.96, "lower_mark_eV": -6.9, "upper_mark_eV": -0.6}, "N 2p": {"electrons_per_atom": 3.7, "centre_eV": -4.17, "lower_mark_eV": -8.3, "upper_mark_eV": -0.1}}, "shares_within_0.3_eV_of_the_valence_band_top_percent": {"N 2p": 45, "O 2p": 33, "C 2p": 13, "P 3p": 1, "H 1s": 1, "the rest": 6}, "shares_within_0.3_eV_of_the_conduction_band_bottom_percent": {"C 2p": 83, "P 3p": 4, "O 2p": 1, "N 2p": 1, "H 1s": 1, "the rest": 9}, "shares_of_the_highest_filled_state_percent": {"N 2p": 47, "O 2p": 37, "C 2p": 8, "P 3p": 1, "the rest": 6}, "shares_of_the_lowest_empty_state_percent": {"C 2p": 84, "P 3p": 4, "O 2p": 1, "N 2p": 1, "H 1s": 1, "the rest": 9}}, "structure": {"cell": {"a": 8.435, "b": 5.668, "c": 11.715, "beta": 104.42}, "sites": [["C", "2a", 0.0273, 0, 0.1985], ["C", "2a", 0.0466, 0.7073, 0.8524], ["C", "2a", 0.0454, 0.3801, 0.1096], ["C", "2a", 0.1853, 0.637, 0.4928], ["C", "2a", 0.1934, 0.9647, 0.2105], ["C", "2a", 0.211, 0.4265, 0.4391], ["C", "2a", 0.2123, 0.3466, 0.122], ["C", "2a", 0.2743, 0.6859, 0.6071], ["C", "2a", 0.2866, 0.138, 0.1723], ["C", "2a", 0.3243, 0.2633, 0.5003], ["C", "2a", 0.3884, 0.5232, 0.6686], ["C", "2a", 0.4121, 0.3102, 0.6149], ["H", "2a", -0.0129, 0.5407, 0.0694], ["H", "2a", 0.0467, 0.3658, 0.7737], ["H", "2a", 0.0958, 0.7636, 0.4462], ["H", "2a", 0.1767, 0.7324, 0.8625], ["H", "2a", 0.1417, 0.3874, 0.3501], ["H", "2a", 0.2501, 0.8016, 0.2485], ["H", "2a", 0.2546, 0.8493, 0.6497], ["H", "2a", 0.2854, 0.4792, 0.0921], ["H", "2a", 0.3561, 0.0866, 0.8572], ["H", "2a", 0.3432, 0.0982, 0.4589], ["H", "2a", 0.4411, 0.85, 0.0232], ["H", "2a", 0.4968, 0.1795, 0.6632], ["P", "2a", 0.4991, 0.5961, 0.816], ["O", "2a", 0.3412, 0.2515, 0.8786], ["O", "2a", 0.4246, 0.8091, 0.8579], ["N", "2a", 0.4977, 0.8424, 0.1115]], "relaxed_in": "r²SCAN+rVV10", "starting_structure": "a measured one from the Crystallography Open Database"}, "ground_state": {"method": "r²SCAN+rVV10", "program": "our DFT code", "energy_above_hull_meV_per_atom": 250, "magnetic_order": "none"}, "run_times": {"this_property": ["Our DFT code, r²SCAN+rVV10 single point with density of states (56 atoms, 45 k-points, 350-point k-mesh for the density of states): 2.1 min on 16 vCPUs (AMD EPYC)."]}}